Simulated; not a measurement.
{"formula": "BaZrS3", "space_group": "Pnma", "property": "relaxed structure and ground state", "method": {"name": "PBE+D3", "program": "dft", "in_general": "The crystal is relaxed with density functional theory in a plane-wave PAW code, using PBE+D3, with spin. That is PBE, a GGA functional, with the D3(BJ) correction for dispersion forces. DFT starts from a learned potential's guess (PET-MAD or PET-OMat) where that lies near the starting structure, and from the starting structure too where the guess goes far. A few collinear magnetic orders are tried wherever a moment survives, and the relaxation keeps the starting symmetry unless such an order lowers it. All this is at 0 K, for perfectly ordered crystals, without zero-point energy, spin–orbit coupling or a Hubbard U."}, "values": {"volume_Å3_per_atom": 24.5, "density_g_per_cm3": 4.4, "formation_energy_eV_per_atom": -1.936, "band_gap_eV": 1.02, "least_direct_gap_eV": 1.02, "magnetic_order": "none"}, "structure": {"cell": {"a": 7.082, "b": 9.945, "c": 6.956}, "sites": [["Ba", "4c", 0.052, 0.25, 0.4888], ["Zr", "4a", 0, 0, 0], ["S", "4c", 0.4949, 0.25, 0.5661], ["S", "8d", 0.2079, 0.5345, 0.7075]], "relaxed_in": "PBE+D3", "starting_structure": "a calculated one from the Materials Project", "before_relaxation": {"space_group": "Pnma", "cell": {"a": 7.134, "b": 10.042, "c": 7.064}, "sites": [["Ba", "4c", 0.043, 0.25, 0.4912], ["Zr", "4a", 0, 0, 0], ["S", "4c", 0.4942, 0.25, 0.5609], ["S", "8d", 0.2133, 0.5318, 0.7134]]}}, "notes_on_the_results": {"notes": ["Relaxed BaZrS₃: space group Pnma, 20 atoms in the primitive cell, 24.50 Å³ per atom, 4.40 g/cm³", "Neighbours: Ba has 10 S (8 at 3.12 to 3.40 and 2 at 3.88 to 3.98 Å) [2 more S at 4.29 Å]. Zr has 6 S (4 at 2.53 and 2 at 2.55 Å) [ZrS₆ octahedron]. S1 has 2 Zr at 2.53 Å (159° apart) and 4 Ba (2 at 3.12 to 3.18 and 2 at 3.88 to 3.98 Å). S2 has 2 Zr at 2.53 and 2.55 Å (155° apart) and 3 Ba (1 at 3.14, 1 at 3.36 and 1 at 3.40 Å).", "Formation energy: −1.936 eV per atom, from bcc Ba (space group Im-3m), hcp Zr (space group P6_3/mmc) and orthorhombic S₈ (space group Fddd).", "Magnetism: no moments survive from a start with parallel spins.", "Band gap (PBE+D3): 1.02 eV, direct, at Γ."]}, "run_times": {"this_calculation": ["PBE+D3 single point, 2 runs (20 atoms): 26 s (24 k-points, spin-polarised) and 45 s (90 k-points) on 4 vCPUs (Intel Xeon).", "PBE+D3 relaxation (20 atoms, 24 k-points, 5 steps): 44 s on 4 vCPUs (Intel Xeon).", "PBE+D3 single point with band energies (20 atoms, 24 k-points, bands at 57 k-points): 6 s on 16 vCPUs (AMD EPYC).", "PBE+D3 single point with band energies, 2 runs (20 atoms, 24 k-points): 17 s (bands at 10 k-points) and 25 s (bands at 25 k-points) on 4 vCPUs (Intel Xeon).", "s-dftd3, D3 dispersion energies at several volumes (20 atoms): 1 s on 4 vCPUs (Intel Xeon).", "Together these used 12 vCPU-minutes."]}}